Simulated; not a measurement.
{"material": "amorphous Be₀.₉Si₀.₁O₁.₁ on monolayer WS₂", "family": "amorphous insulators on monolayer channels", "design": {"channel": "WS2", "host": "Be", "guest": "Si", "share": 0.1, "nitrogen": 0}, "what": "one periodic stack of amorphous Be₀.₉Si₀.₁O₁.₁ and monolayer WS₂, with two interfaces", "formula": "Be68W12H8O88S24Si8", "method": "A stack is periodic, with one perfect trigonal prismatic sheet of 12 formula units between the two faces of a film of the insulator. The film was melted and quenched alone by the learned potential PET-MAD, with every mass set to 25 u, and four hydrogens on each face, which extra anions balance (two H₂O in an oxide). Restraints kept it within 21 Å, the anions apart, and each hydrogen on an anion near its face. That potential, with D3's dispersion, laid the sheet on the film and set the stack's height. Then r²SCAN+rVV10 relaxed its atoms for up to about eight steps at Γ, and r²SCAN at one other k-point lined up the sheet and the film's middle by the potentials at their atoms. The insulator's edges are medians over 6 cells of the glass alone, which PET-MAD quenched and r²SCAN relaxed. They are from PBE0 with 1/ε∞ of exact exchange, in one snapshot of PET-MAD's zero-point and 300 K vibrations. The sheet is cut from the 2H crystal, as r²SCAN+rVV10 relaxes that. Its edges are the free sheet's in HSE06, each moved as spin–orbit coupling moves r²SCAN's. The code is our DFT code, but for the crystal, the spin–orbit shifts and the glass's ε∞, which are VASP's.", "check_against_measurements": {"summary": "This method failed its check, against 20 barriers for holes by photoemission on MoS₂ and WS₂ of one or more layers. A change of insulator was 1.31 eV off (root mean square), where 0.5 was allowed and predicting no change gives 1.28. The values were 1.0 eV off, and the worst, one each of TiO₂ and ZnO, 2.5 eV. Three changes of channel on silica were 0.95 eV off, against 0.57. Six conduction edges by internal photoemission were from 0.4 eV too low to 1.4 eV too high. These figures are from before hydrogen was tethered to the anions in the melt. The channel's gap, which the barrier for electrons subtracts, is unchecked, as are the density, the permittivity and the bonds.", "properties": {}}, "caveats": ["The barriers rest on the dipoles of the film's faces, which the potential and the assumed amount of hydrogen set, and the standard errors leave that out. The potential feels no long-range field, and nothing keeps a film unpolarised. So a stack's barriers are for the film's middle, between faces whose own can differ by 2 eV. An insulator that is grown on a sheet may meet it quite differently, and its screening of the sheet's gap isn't included.", "A stack has a gap if r²SCAN gives it over 0.3 eV at its one k-point. The others are averaged in, and the mean is unsound if they are the majority.", "By our own rule, a cell is partly crystallised if its cations' strongest Bragg peak is over half a perfect crystal's. Glassy ones have 0.15 to 0.4 of it, and some lie between.", "The hybrid's gaps of these glasses can miss those of real films by about 2 eV either way. Silica's is 9.9 eV against a measured 8.9 (Afanas'ev and Stesmans, 2000).", "The quick quench leaves defects in some films, such as molecules of water, or silicon with under four anions."], "this_stack": {"electron_barrier_ev": 2.303, "hole_barrier_ev": 4.091, "r2scan_gap_at_one_k_point_ev": 2.451}, "mean_of_all_stacks": {"electron_barrier_ev": 3.267, "hole_barrier_ev": 3.126, "percent_with_a_gap": 100.0}, "partly_crystallised": false, "strongest_bragg_peak_of_the_cations": 0.172, "closest_pair_across_without_hydrogen": {"atoms": "S–O", "angstrom": 2.91}, "hydrogens_on_no_anion": 0, "oxygens_with_two_or_more_hydrogens": 2, "silicons_with_under_four_anions": 0, "quench_ps": 15.6, "structure_from_learned_potential": {"lattice_angstrom": [[10.97, 0.0, 0.0], [-5.485, 9.5, 0.0], [0.0, 0.0, 23.457]], "sites_fractional": [["W", 0.1675, 0.6705, 0.0621], ["S", 0.8325, 0.3354, 0.9942], ["S", 0.835, 0.3408, 0.1261], ["W", 0.3339, 0.0029, 0.0634], ["S", 0.0026, 0.6718, 0.9945], ["S", 0.9997, 0.669, 0.1285], ["W", 0.1684, 0.1706, 0.0619], ["S", 0.8344, 0.8377, 0.9961], ["S", 0.8349, 0.8367, 0.1296], ["W", 0.3346, 0.5042, 0.0618], ["S", 0.0008, 0.1692, 0.9953], ["S", 0.0034, 0.1734, 0.1281], ["W", 0.5007, 0.8365, 0.0639], ["S", 0.1687, 0.5045, 0.9947], ["S", 0.1661, 0.5022, 0.1282], ["W", 0.5004, 0.3368, 0.0623], ["S", 0.1687, 0.0035, 0.9958], ["S", 0.1665, 0.0038, 0.1289], ["W", 0.6678, 0.6706, 0.0626], ["S", 0.3345, 0.3373, 0.9952], ["S", 0.334, 0.3389, 0.128], ["W", 0.8356, 0.0038, 0.0635], ["S", 0.5016, 0.672, 0.9961], ["S", 0.5002, 0.669, 0.1297], ["W", 0.6671, 0.1705, 0.0627], ["S", 0.3364, 0.838, 0.9965], ["S", 0.3329, 0.8357, 0.1301], ["W", 0.8344, 0.5052, 0.0604], ["S", 0.4998, 0.1684, 0.9968], ["S", 0.5012, 0.1715, 0.1297], ["W", 0.0009, 0.8364, 0.0622], ["S", 0.6657, 0.5036, 0.9952], ["S", 0.6683, 0.5037, 0.1284], ["W", 0.0009, 0.3373, 0.0607], ["S", 0.6687, 0.0023, 0.9984], ["S", 0.6687, 0.0055, 0.1304], ["O", 0.7056, 0.8445, 0.4922], ["Be", 0.2807, 0.1489, 0.7303], ["Be", 0.6346, 0.5185, 0.7437], ["O", 0.9167, 0.9001, 0.2908], ["O", 0.4035, 0.9075, 0.2831], ["O", 0.6991, 0.6171, 0.3166], ["Be", 0.7022, 0.1743, 0.7564], ["Be", 0.6461, 0.9762, 0.6895], ["Be", 0.7227, 0.1938, 0.566], ["O", 0.5096, 0.7332, 0.3085], ["O", 0.4974, 0.936, 0.6965], ["O", 0.544, 0.3564, 0.2736], ["Be", 0.2835, 0.5058, 0.6712], ["Be", 0.0161, 0.9821, 0.7676], ["Be", 0.717, 0.1011, 0.4672], ["O", 0.8809, 0.2563, 0.2303], ["Si", 0.1722, 0.7298, 0.5792], ["O", 0.4765, 0.7362, 0.4223], ["Be", 0.5732, 0.7171, 0.4623], ["Be", 0.2508, 0.8666, 0.2895], ["O", 0.4607, 0.3354, 0.5791], ["Be", 0.9109, 0.3991, 0.2518], ["O", 0.4516, 0.1088, 0.3646], ["O", 0.8295, 0.2407, 0.6145], ["Be", 0.9031, 0.7607, 0.5906], ["O", 0.0702, 0.4801, 0.8555], ["O", 0.9872, 0.7774, 0.3611], ["Be", 0.3103, 0.6817, 0.4118], ["Be", 0.8056, 0.3304, 0.6587], ["Be", 0.8153, 0.9181, 0.4328], ["Be", 0.8536, 0.8408, 0.5097], ["O", 0.7736, 0.0621, 0.7346], ["O", 0.1269, 0.5625, 0.5712], ["O", 0.4009, 0.456, 0.3233], ["O", 0.0019, 0.0931, 0.8028], ["O", 0.6658, 0.2851, 0.5351], ["O", 0.0343, 0.3123, 0.4982], ["O", 0.0058, 0.5499, 0.3777], ["O", 0.2826, 0.8291, 0.5296], ["O", 0.037, 0.7429, 0.7004], ["O", 0.2026, 0.9743, 0.3072], ["O", 0.5893, 0.5202, 0.8643], ["O", 0.1252, 0.4556, 0.6678], ["Be", 0.5672, 0.8041, 0.3645], ["Be", 0.6443, 0.6269, 0.5364], ["Be", 0.0794, 0.4749, 0.3499], ["Be", 0.0239, 0.2952, 0.2573], ["O", 0.5653, 0.9886, 0.4759], ["O", 0.5519, 0.5933, 0.7635], ["O", 0.3625, 0.5772, 0.8211], ["O", 0.799, 0.4381, 0.2572], ["Be", 0.8925, 0.6371, 0.8032], ["Be", 0.7619, 0.147, 0.2682], ["O", 0.5404, 0.0959, 0.7848], ["Be", 0.4386, 0.3494, 0.6544], ["O", 0.6363, 0.1631, 0.2816], ["Be", 0.0338, 0.6742, 0.341], ["O", 0.8957, 0.8853, 0.7296], ["O", 0.5875, 0.9683, 0.3669], ["O", 0.5965, 0.0359, 0.8891], ["O", 0.3461, 0.4191, 0.6482], ["Be", 0.6618, 0.5898, 0.6412], ["O", 0.1921, 0.3306, 0.8597], ["O", 0.8284, 0.2546, 0.8058], ["Be", 0.5185, 0.0395, 0.3231], ["O", 0.8083, 0.6062, 0.7458], ["Be", 0.745, 0.0061, 0.3607], ["O", 0.0643, 0.7442, 0.4629], ["Si", 0.0912, 0.0661, 0.571], ["Be", 0.3026, 0.0773, 0.3524], ["Be", 0.894, 0.166, 0.5802], ["Be", 0.2753, 0.2005, 0.4583], ["Si", 0.9423, 0.2544, 0.4391], ["O", 0.5848, 0.3614, 0.7768], ["O", 0.0572, 0.4481, 0.2806], ["O", 0.1955, 0.0539, 0.614], ["O", 0.531, 0.3861, 0.3848], ["O", 0.1658, 0.9964, 0.7503], ["Be", 0.402, 0.4613, 0.5871], ["Si", 0.9309, 0.4273, 0.8191], ["O", 0.287, 0.8419, 0.7505], ["O", 0.8124, 0.7036, 0.6439], ["Be", 0.6459, 0.3029, 0.2695], ["Be", 0.1402, 0.2787, 0.5323], ["Be", 0.7851, 0.3682, 0.4879], ["O", 0.9846, 0.4973, 0.7542], ["O", 0.07, 0.1882, 0.2675], ["O", 0.0252, 0.7266, 0.5746], ["Be", 0.884, 0.7461, 0.7033], ["Be", 0.0382, 0.4856, 0.6269], ["Be", 0.5885, 0.7825, 0.6135], ["O", 0.4293, 0.2147, 0.4771], ["Be", 0.1704, 0.607, 0.2656], ["Be", 0.2294, 0.8134, 0.4675], ["O", 0.9324, 0.8892, 0.4515], ["O", 0.9058, 0.5108, 0.4898], ["Be", 0.2116, 0.4791, 0.85], ["O", 0.8447, 0.0821, 0.427], ["O", 0.5277, 0.8551, 0.5749], ["O", 0.5956, 0.4513, 0.6777], ["O", 0.0418, 0.1824, 0.5874], ["Si", 0.1475, 0.2518, 0.8006], ["Be", 0.9378, 0.6542, 0.5152], ["Be", 0.4682, 0.2281, 0.4047], ["O", 0.9079, 0.4866, 0.6513], ["O", 0.2985, 0.389, 0.4339], ["Be", 0.3612, 0.3539, 0.3795], ["Be", 0.4831, 0.9109, 0.4218], ["Be", 0.4407, 0.9693, 0.7491], ["Be", 0.3529, 0.7881, 0.6907], ["Be", 0.4923, 0.5516, 0.8248], ["O", 0.8042, 0.679, 0.5306], ["Be", 0.1656, 0.4944, 0.5185], ["O", 0.1877, 0.5654, 0.4589], ["O", 0.2743, 0.2592, 0.7646], ["O", 0.4444, 0.0861, 0.5813], ["O", 0.3113, 0.6324, 0.25], ["Be", 0.7987, 0.9325, 0.7083], ["Be", 0.0646, 0.4284, 0.7268], ["Be", 0.9311, 0.5732, 0.708], ["O", 0.287, 0.8045, 0.63], ["Si", 0.4943, 0.2296, 0.5413], ["O", 0.2524, 0.5634, 0.3603], ["Be", 0.9359, 0.0463, 0.2846], ["O", 0.8157, 0.0688, 0.3042], ["O", 0.5746, 0.2726, 0.8719], ["O", 0.1247, 0.7119, 0.2854], ["O", 0.5378, 0.5747, 0.4877], ["Be", 0.5395, 0.2234, 0.8101], ["O", 0.0594, 0.3062, 0.7594], ["Be", 0.3456, 0.0985, 0.6288], ["Be", 0.3818, 0.4741, 0.4848], ["Si", 0.558, 0.4675, 0.322], ["Be", 0.0408, 0.8926, 0.3153], ["O", 0.316, 0.8298, 0.4154], ["O", 0.4044, 0.1956, 0.6846], ["O", 0.5698, 0.6235, 0.5959], ["O", 0.8317, 0.4953, 0.8401], ["Be", 0.9949, 0.8093, 0.4242], ["Be", 0.3694, 0.5834, 0.309], ["O", 0.734, 0.8509, 0.3748], ["O", 0.9465, 0.9183, 0.5649], ["O", 0.2829, 0.4395, 0.5388], ["O", 0.2785, 0.1788, 0.3916], ["Be", 0.7848, 0.7787, 0.3266], ["Be", 0.4116, 0.9013, 0.5767], ["O", 0.6907, 0.8798, 0.6598], ["Be", 0.6288, 0.9296, 0.523], ["O", 0.7975, 0.2641, 0.4474], ["O", 0.2892, 0.1908, 0.2353], ["O", 0.0475, 0.3362, 0.3878], ["Be", 0.6598, 0.4258, 0.8432], ["O", 0.6921, 0.2586, 0.7033], ["O", 0.766, 0.0937, 0.5352], ["O", 0.1699, 0.1538, 0.5109], ["Be", 0.9051, 0.1683, 0.7764], ["Be", 0.2037, 0.4528, 0.4126], ["Si", 0.1346, 0.8313, 0.7544], ["Be", 0.0287, 0.5814, 0.443], ["Be", 0.4239, 0.78, 0.2727], ["O", 0.3668, 0.6506, 0.7032], ["Be", 0.5838, 0.3104, 0.7107], ["Be", 0.4251, 0.619, 0.7578], ["O", 0.0364, 0.7683, 0.81], ["H", 0.8008, 0.5247, 0.2668], ["H", 0.2671, 0.1019, 0.2534], ["H", 0.3853, 0.2603, 0.2487], ["H", 0.164, 0.1986, 0.2556], ["H", 0.6876, 0.0437, 0.8918], ["H", 0.579, 0.0403, 0.8486], ["H", 0.5727, 0.5081, 0.9048], ["H", 0.6043, 0.2176, 0.8941]]}, "structure_after_r2scan": {"lattice_angstrom": [[10.97, 0.0, 0.0], [-5.485, 9.5, 0.0], [0.0, 0.0, 23.457]], "sites_fractional": [["W", 0.2998, 0.714, 0.0573], ["S", 0.9653, 0.3805, 0.99], ["S", 0.9701, 0.3852, 0.1232], ["W", 0.4663, 0.047, 0.0582], ["S", 0.1337, 0.715, 0.9899], ["S", 0.1332, 0.7141, 0.1242], ["W", 0.2994, 0.2139, 0.0577], ["S", 0.9668, 0.8814, 0.9905], ["S", 0.9675, 0.8814, 0.1246], ["W", 0.4668, 0.5482, 0.0573], ["S", 0.133, 0.213, 0.9903], ["S", 0.1329, 0.216, 0.1238], ["W", 0.633, 0.8812, 0.0576], ["S", 0.3005, 0.5483, 0.9897], ["S", 0.2997, 0.5467, 0.1235], ["W", 0.6337, 0.382, 0.0584], ["S", 0.3009, 0.0479, 0.9906], ["S", 0.2996, 0.0472, 0.1246], ["W", 0.8, 0.7151, 0.0575], ["S", 0.467, 0.3806, 0.9913], ["S", 0.4656, 0.3813, 0.1247], ["W", 0.9668, 0.0478, 0.0577], ["S", 0.6337, 0.7155, 0.9904], ["S", 0.6329, 0.7144, 0.1246], ["W", 0.8012, 0.2148, 0.0585], ["S", 0.466, 0.8808, 0.9909], ["S", 0.4658, 0.8797, 0.1249], ["W", 0.9668, 0.549, 0.0566], ["S", 0.6347, 0.215, 0.9929], ["S", 0.6334, 0.2145, 0.1253], ["W", 0.1338, 0.8812, 0.0573], ["S", 0.7985, 0.5479, 0.9904], ["S", 0.8013, 0.5495, 0.1244], ["W", 0.1338, 0.3815, 0.0562], ["S", 0.8009, 0.0486, 0.9912], ["S", 0.7998, 0.0467, 0.1248], ["O", 0.6756, 0.837, 0.4944], ["Be", 0.2577, 0.1405, 0.7324], ["Be", 0.6114, 0.5068, 0.7438], ["O", 0.8796, 0.8864, 0.293], ["O", 0.3676, 0.8947, 0.2844], ["O", 0.6626, 0.6051, 0.3188], ["Be", 0.6801, 0.1635, 0.7552], ["Be", 0.6186, 0.9603, 0.6919], ["Be", 0.7101, 0.2007, 0.5665], ["O", 0.475, 0.7221, 0.3101], ["O", 0.4703, 0.92, 0.6994], ["O", 0.5097, 0.3441, 0.2758], ["Be", 0.2497, 0.4904, 0.6707], ["Be", 0.9929, 0.9755, 0.7695], ["Be", 0.6817, 0.0919, 0.4699], ["O", 0.8449, 0.2443, 0.2302], ["Si", 0.1417, 0.7204, 0.5838], ["O", 0.443, 0.7257, 0.4246], ["Be", 0.5449, 0.7098, 0.4632], ["Be", 0.2152, 0.8552, 0.2906], ["O", 0.4305, 0.3236, 0.579], ["Be", 0.8762, 0.3874, 0.2511], ["O", 0.4168, 0.0974, 0.365], ["O", 0.8433, 0.2794, 0.604], ["Be", 0.8751, 0.7539, 0.5929], ["O", 0.051, 0.475, 0.8553], ["O", 0.9559, 0.7675, 0.3638], ["Be", 0.2779, 0.6733, 0.4132], ["Be", 0.7834, 0.3308, 0.6562], ["Be", 0.7832, 0.9083, 0.4339], ["Be", 0.8251, 0.8348, 0.5118], ["O", 0.7515, 0.0547, 0.7341], ["O", 0.0995, 0.5552, 0.5731], ["O", 0.3647, 0.4429, 0.325], ["O", 0.9799, 0.0881, 0.8037], ["O", 0.6377, 0.2785, 0.5372], ["O", 0.9896, 0.2768, 0.502], ["O", 0.9717, 0.5383, 0.3807], ["O", 0.2512, 0.8178, 0.5329], ["O", 0.0133, 0.7382, 0.7029], ["O", 0.1671, 0.9636, 0.3079], ["O", 0.5684, 0.5128, 0.8626], ["O", 0.0921, 0.4399, 0.6664], ["Be", 0.5314, 0.7933, 0.3661], ["Be", 0.6166, 0.6162, 0.5371], ["Be", 0.0444, 0.4638, 0.3517], ["Be", 0.9863, 0.2815, 0.258], ["O", 0.532, 0.9782, 0.4787], ["O", 0.5263, 0.581, 0.7614], ["O", 0.3434, 0.573, 0.8211], ["O", 0.7637, 0.4253, 0.2572], ["Be", 0.8667, 0.6292, 0.8058], ["Be", 0.7276, 0.1359, 0.2687], ["O", 0.5216, 0.0857, 0.7855], ["Be", 0.4114, 0.3386, 0.656], ["O", 0.6018, 0.151, 0.2829], ["Be", 0.9985, 0.6619, 0.3434], ["O", 0.8732, 0.8796, 0.7309], ["O", 0.5521, 0.9571, 0.3687], ["O", 0.6377, 0.0327, 0.8885], ["O", 0.3184, 0.4072, 0.6487], ["Be", 0.6354, 0.5798, 0.6423], ["O", 0.173, 0.3261, 0.8602], ["O", 0.8067, 0.247, 0.8059], ["Be", 0.4836, 0.0277, 0.3235], ["O", 0.7838, 0.5986, 0.7479], ["Be", 0.7097, 0.9958, 0.3623], ["O", 0.0333, 0.7363, 0.4657], ["Si", 0.0648, 0.0572, 0.5743], ["Be", 0.2675, 0.0663, 0.3529], ["Be", 0.8951, 0.1895, 0.5649], ["Be", 0.2452, 0.1633, 0.4617], ["Si", 0.9071, 0.2392, 0.4402], ["O", 0.565, 0.3484, 0.7761], ["O", 0.0201, 0.4346, 0.2826], ["O", 0.1666, 0.0399, 0.6172], ["O", 0.4957, 0.3739, 0.3869], ["O", 0.1428, 0.9896, 0.7531], ["Be", 0.3765, 0.4496, 0.5879], ["Si", 0.9105, 0.4212, 0.8198], ["O", 0.2617, 0.8322, 0.7541], ["O", 0.7851, 0.6955, 0.6463], ["Be", 0.6116, 0.291, 0.2701], ["Be", 0.1203, 0.2696, 0.5319], ["Be", 0.7534, 0.3607, 0.4885], ["O", 0.9618, 0.4904, 0.7548], ["O", 0.0324, 0.174, 0.2676], ["O", 0.9962, 0.7191, 0.5774], ["Be", 0.8591, 0.7389, 0.7055], ["Be", 0.9919, 0.4529, 0.6235], ["Be", 0.5601, 0.7705, 0.615], ["O", 0.4007, 0.194, 0.4784], ["Be", 0.1347, 0.5944, 0.2677], ["Be", 0.1979, 0.8048, 0.4709], ["O", 0.9029, 0.8835, 0.4532], ["O", 0.8758, 0.5015, 0.4927], ["Be", 0.1936, 0.4752, 0.8509], ["O", 0.8069, 0.0691, 0.4273], ["O", 0.4975, 0.8425, 0.577], ["O", 0.5711, 0.4389, 0.6774], ["O", 0.0254, 0.1799, 0.5887], ["Si", 0.126, 0.2467, 0.8013], ["Be", 0.9096, 0.6461, 0.5179], ["Be", 0.438, 0.2168, 0.4049], ["O", 0.8816, 0.4863, 0.6535], ["O", 0.2685, 0.3883, 0.4339], ["Be", 0.3256, 0.3419, 0.3824], ["Be", 0.4502, 0.9018, 0.4243], ["Be", 0.4172, 0.9566, 0.7523], ["Be", 0.3235, 0.7745, 0.693], ["Be", 0.4729, 0.5473, 0.8237], ["O", 0.7771, 0.6728, 0.5321], ["Be", 0.1619, 0.5093, 0.5238], ["O", 0.1553, 0.5546, 0.462], ["O", 0.2518, 0.2533, 0.7647], ["O", 0.4159, 0.0746, 0.5837], ["O", 0.2753, 0.6194, 0.2521], ["Be", 0.7769, 0.9257, 0.7079], ["Be", 0.0401, 0.4208, 0.7264], ["Be", 0.9095, 0.5686, 0.7098], ["O", 0.2587, 0.7966, 0.6335], ["Si", 0.4656, 0.2163, 0.5432], ["O", 0.2175, 0.5552, 0.362], ["Be", 0.8991, 0.0326, 0.2855], ["O", 0.7811, 0.0582, 0.3057], ["O", 0.5512, 0.2637, 0.8724], ["O", 0.0895, 0.6998, 0.288], ["O", 0.512, 0.5665, 0.4878], ["Be", 0.5201, 0.2114, 0.8111], ["O", 0.0382, 0.3013, 0.7602], ["Be", 0.3168, 0.0841, 0.6315], ["Be", 0.356, 0.4659, 0.484], ["Si", 0.5221, 0.4551, 0.3237], ["Be", 0.005, 0.8797, 0.3168], ["O", 0.283, 0.8206, 0.4183], ["O", 0.3794, 0.1846, 0.6859], ["O", 0.5423, 0.6116, 0.5967], ["O", 0.8084, 0.4852, 0.8411], ["Be", 0.9639, 0.8007, 0.4265], ["Be", 0.3346, 0.5716, 0.3104], ["O", 0.6983, 0.8388, 0.3769], ["O", 0.9178, 0.9116, 0.5673], ["O", 0.2575, 0.4342, 0.539], ["O", 0.2431, 0.1643, 0.3952], ["Be", 0.7452, 0.7662, 0.3277], ["Be", 0.3828, 0.8909, 0.579], ["O", 0.6632, 0.8655, 0.6617], ["Be", 0.5998, 0.9221, 0.526], ["O", 0.7655, 0.2547, 0.449], ["O", 0.2561, 0.1863, 0.2339], ["O", 0.0156, 0.3264, 0.391], ["Be", 0.6371, 0.4166, 0.8431], ["O", 0.6679, 0.2432, 0.6986], ["O", 0.7356, 0.0879, 0.5383], ["O", 0.1464, 0.1396, 0.5131], ["Be", 0.8841, 0.1616, 0.7768], ["Be", 0.172, 0.4461, 0.4145], ["Si", 0.1102, 0.8242, 0.7573], ["Be", 0.9977, 0.5707, 0.4458], ["Be", 0.3885, 0.7677, 0.2737], ["O", 0.3337, 0.6348, 0.7036], ["Be", 0.5596, 0.2966, 0.71], ["Be", 0.3988, 0.6067, 0.757], ["O", 0.0101, 0.7608, 0.8124], ["H", 0.7655, 0.5132, 0.2634], ["H", 0.2373, 0.0957, 0.2487], ["H", 0.352, 0.2544, 0.2477], ["H", 0.1273, 0.187, 0.2554], ["H", 0.7252, 0.0942, 0.8687], ["H", 0.5664, 0.01, 0.8597], ["H", 0.542, 0.4936, 0.9023], ["H", 0.59, 0.2236, 0.8983]]}, "definitions": "The barrier for holes is the channel's valence edge less the insulator's, and that for electrons is the insulator's conduction edge less the channel's. By our own rule, the glass's valence edge passes over one filled level for every 20 anions, which in oxides usually puts it 0.2 to 0.7 eV under the highest, and with nitrogen can put it further. Its conduction edge passes over up to as many empty levels that are spread over fewer than ten atoms.", "run_times": ["r²SCAN and HSE06 on the channel in our DFT code, 2 runs (3 to 12 atoms): 22 to 28 s each on 16 vCPUs (AMD EPYC, Intel Xeon).", "melt, quench and vibrations of the glass with PET-MAD, 6 runs (145 atoms): 2,583 to 5,007 s each on 4 vCPUs (AMD EPYC).", "r²SCAN relaxation of the glass in our DFT code, 6 runs (145 atoms): 66 to 202 s each on 16 vCPUs (AMD EPYC).", "levels of the glass in our DFT code, once with HSE06 and twice with dielectric-dependent PBE0, 6 runs (145 atoms): 202 to 421 s each on 16 vCPUs (AMD EPYC, Intel Xeon).", "melt and quench of the film with PET-MAD, 16 runs (172 atoms): 2,074 to 4,682 s each on 4 vCPUs (AMD EPYC).", "relaxation of the sheet on the film with PET-MAD and D3, 16 runs (208 atoms): 339 to 946 s each on 4 vCPUs (AMD EPYC).", "r²SCAN+rVV10 relaxation of the stack in our DFT code, 16 runs (208 atoms): 47 to 109 s each on 16 vCPUs (AMD EPYC, Intel Xeon)."]}